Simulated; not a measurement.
{"step": "RhCl(PF3)* → Rh(PF3)* + Cl*", "face": "RhAl(110)", "about": "Part of a network of reactions for the thermal atomic layer deposition of RhAl on itself. The slab was cut from the crystal at rev-vdW-DF2's lattice (a = 2.990 Å), and is 6.4 Å thick, with its lowest 50% of atoms held and Al and Rh outermost. In rev-vdW-DF2 it had the lowest surface energy of 8 endings of 5 low-index faces that aren't polar, each in its smallest cell, at chemical potentials midway between those of the film's equilibria with its two neighbouring solids. In rev-vdW-DF2's tests of this slab with Cl, CO and an adatom, a finer k-mesh than the energies' moved an energy of adsorption by up to 0.04 eV (2.3%), a wider cell (where the site was the same) by 0.009 eV (0.5%), and more held layers by 0.06 eV (3.7%), where the percentages are of those energies' mean size.", "method": "Plane-wave PAW DFT in our DFT code. rev-vdW-DF2 made the structures and vibrations, from starts that learned potentials proposed, and r²SCAN+rVV10, optB88-vdW and RPBE are single points on those structures. optB88-vdW is close kin to rev-vdW-DF2, so their agreement shows little, and RPBE has no dispersion, so it binds large fragments too weakly. A star marks what is adsorbed. Each fragment is alone in its cell on a clean face, where a film that grows is crowded and rough. Energies are electronic, with no zero-point energy unless they say so. The slab is Al32Rh32, with its lowest 32 atoms held, in a cell of 1.01 nm² by 25 Å, with a dipole correction. Its k-mesh is 2×2 shifted for structures and 3×3 for energies, which are extrapolated from a Gaussian smearing of 0.2 eV. Each energy had a search for lower electronic states. rev-vdW-DF2's also tested for a magnet, and the other methods have spin only where it found one. Wavenumbers are with the slab held still, so by the reduced mass the stretch of a bond to one of its atoms is too low, by up to about half where that atom is much the lighter. Reactants and products are each at their lowest found, and apart, from runs that aren't among those timed here. Atoms count as bonded within 1.22 times the sum of their covalent radii plus 0.1 Å, and hollows of different stacking aren't told apart.", "search": "The learned potential PET-MAD began 18 scans and 40 guesses with the bonds half made, and refined the lowest, which it also tried at 24 other places. Another learned potential climbed from 32 copies of the lowest tops. DFT tried 4 of the lowest paths, and a lower one may exist. Moves between sites and conformers are taken to be faster than the step. One calculator jumped between all these structures, which is the likely cause of any warning on its trajectory's energy.", "known_errors": ["Against 15 barriers of small molecules on Ru, Rh, Ir and NiAl, derived from measurements (three are those of functionals that match molecular beams, one of them RPBE), the mean absolute error was 0.41 eV (46% of the mean size) in rev-vdW-DF2, 0.50 (55%) in r²SCAN+rVV10, 0.35 (39%) in optB88-vdW and 0.16 (18%) in RPBE. On average rev-vdW-DF2 put the 7 from the gas 0.56 eV (77%) too low, the 5 splittings on the surface 0.29 eV (31%) too low and the 3 recombinations 0.28 eV (22%) too high. In rev-vdW-DF2, 29 differences between them of over 0.2 eV (0.87 on average) were 58% off, and 86% had the right sign. So rev-vdW-DF2 missed our pass mark (0.2 eV and 25%, with differences under 50% off and 85% right in sign). RPBE met it. Trends between faces are barely tested. No measured case had a halogen, a precursor or a large ligand, or was on Mo or a silicide.", "In all 26 whole reactions that were checked against tabulated enthalpies (of metal halides, carbonyls and RuO₄), all four methods put the way from the gaseous precursor to the film too far uphill, by a mean 1.6 to 1.9 eV a molecule (47% to 57% of the mean size). Their spread doesn't show this error, and how it's shared among the steps is unknown.", "A random 162 steps were searched again on PET-MAD alone, about three times as hard and from another seed. In rev-vdW-DF2 its top was over 0.1 eV lower (about 14% of a typical barrier) in 24, and that much higher in 11. Only 10 of the lower ones were converged saddles that lead to the products, and those were at most 0.5 eV lower.", "As a test of the program alone, VASP made r²SCAN+rVV10 single points on the same structures for 1099 steps of smaller fragments without spin. Its barriers differed from our DFT code's by a mean 0.004 eV (0.6% of their mean size), and by at most 0.03."], "outcome": "The top is a saddle that was converged on DFT's forces, with a negative curvature along its mode. DFT relaxations from its two sides gave the structures before and after it. Those could stop at 0.05 eV/Å, so either may be a shelf and no true minimum.", "top_above_the_reactants_eV": {"rev-vdW-DF2": 0.35, "r²SCAN+rVV10": 0.4, "optB88-vdW": 0.32, "RPBE": 0.31, "range": "0.09 eV, 26% of their mean size (0.08 eV without RPBE)"}, "reaction_energy_eV": {"rev-vdW-DF2": 0.16, "r²SCAN+rVV10": 0.15, "optB88-vdW": 0.15, "RPBE": 0.12, "range": "0.04 eV, 28% of their mean size (0.01 eV without RPBE)", "signs": "agree"}, "rates": {"about": "By transition-state theory, at kT/h over the highest in free energy of the top and the two sides, with no tunnelling, diffusion or count of equivalent paths. Where two fragments meet, a constant is per site, and is to be multiplied by both coverages. The adsorbate's atoms vibrate harmonically on a rigid slab, with imaginary modes and those under 50 cm⁻¹ raised to that, which understates the entropy of what is loosely bound.", "°C": [200, 300, 400], "forward": {"rev-vdW-DF2_zero_point_change_to_the_top_eV": -0.01, "rev-vdW-DF2_prefactor_over_the_top_at_300_°C_per_s": "2.9e+12", "log10_rate_constant_per_s": {"rev-vdW-DF2": [8.8, 9.5, 9.9], "r²SCAN+rVV10": [8.4, 9.1, 9.6], "optB88-vdW": [9.1, 9.7, 10.2], "RPBE": [9.2, 9.8, 10.2], "range": [0.8, 0.7, 0.6], "range_without_RPBE": [0.7, 0.6, 0.6]}}, "backward": {"rev-vdW-DF2_zero_point_change_to_the_top_eV": 0.0, "rev-vdW-DF2_prefactor_over_the_top_at_300_°C_per_s": "2.4e+12", "log10_rate_constant_per_s": {"rev-vdW-DF2": [10.4, 10.7, 11.0], "r²SCAN+rVV10": [9.8, 10.2, 10.5], "optB88-vdW": [10.6, 10.9, 11.1], "RPBE": [10.4, 10.7, 11.0], "range": [0.8, 0.7, 0.6], "range_without_RPBE": [0.8, 0.7, 0.6]}}}, "in_rev-vdW-DF2": {"apart": {"RhCl(PF3)*": "Rh to 2 Al and 2 Rh; Cl to 1 Rh", "Rh(PF3)*": "Rh to 2 Al and 2 Rh", "Cl*": "Cl to 1 Al and 2 Rh"}, "along_the_path": {"before": {"eV_against_the_top_on_the_structures_mesh": -0.34, "parting_Rh1–Cl2_Å": 2.37, "bonded": "Rh to 2 Al and 2 Rh; Cl to 1 Rh"}, "top": {"eV_against_the_top_on_the_structures_mesh": 0.0, "parting_Rh1–Cl2_Å": 4.33, "bonded": "Rh to 2 Al and 2 Rh; Cl to 2 Al and 1 Rh"}, "after": {"eV_against_the_top_on_the_structures_mesh": -0.15, "parting_Rh1–Cl2_Å": 5.27, "bonded": "Rh to 2 Al and 2 Rh; Cl to 1 Al and 2 Rh"}}, "at_the_top": {"bonds_to_the_slab_Å": {"Rh1–Al(s)": [2.36, 2.37], "Rh1–Rh(s)": [2.79, 2.88], "Cl2–Al(s)": [2.43, 2.75], "Cl2–Rh(s)": [2.51]}, "own_bonds_Å": {"Rh1–P4": 2.17, "F3–P4": 1.58, "P4–F5": 1.59, "P4–F6": 1.59}, "bader_charge_e": -1.62, "bader_charges_e": {"Rh1": -0.91, "Cl2": -0.68, "F3": -0.81, "P4": 2.37, "F5": -0.79, "F6": -0.81}, "work_function_eV": {"clean": 5.05, "with_it": 5.3}, "d_band_centre_of_the_bonded_atoms_when_clean_eV": -1.61, "largest_move_of_a_slab_atom_Å": 0.14, "wavenumbers_cm-1": "8 27 41 44 80 115 122 127 194 198 220 260 331 348 488 782 796 802", "structure_Å": "Rh1 0.00 0.00 1.70; Cl2 1.12 -4.18 1.92; F3 -1.67 2.46 3.13; P4 -1.48 0.89 3.01; F5 -1.26 0.60 4.56; F6 -3.02 0.49 2.97; Al(s) -1.01 -1.24 -0.04; Al(s) 0.89 1.34 -0.04; Rh(s) -1.80 1.27 -0.15; Rh(s) 1.69 -1.19 -0.18; Al(s) 0.83 -6.09 -0.04; Al(s) 2.57 -3.63 0.05; Rh(s) -0.13 -3.60 -0.17"}}, "doubts": ["Some of these results are doubtful; see the notes after them."], "notes_on_the_results": {"doubts": ["On a rigid slab the saddle has no imaginary mode, so its lowest one is left out of the rates."]}, "run_times": ["a search for a fragment's poses with the learned potential PET-MAD (70 atoms): 390 s on 16 vCPUs (AMD EPYC).", "a search for a step's saddles with the learned potential PET-MAD (70 atoms): 523 s on 16 vCPUs (Intel Xeon).", "rev-vdW-DF2 search for a saddle and its ends in our DFT code, with the learned potential PET-MAD choosing the steps, 2 runs (70 atoms): 390 to 595 s each on 16 vCPUs (AMD EPYC).", "rev-vdW-DF2 relaxation of a slab in our DFT code (64 atoms): 21 s on 16 vCPUs (AMD EPYC).", "rev-vdW-DF2 single point on a slab in our DFT code, with a search for lower electronic states, 3 runs (64 to 70 atoms): 12 to 380 s each on 16 vCPUs (AMD EPYC, Intel Xeon).", "r²SCAN+rVV10 single point on a slab in our DFT code, with a search for lower electronic states, 2 runs (64 to 70 atoms): 72 to 95 s each on 16 vCPUs (AMD EPYC).", "optB88-vdW single point on a slab in our DFT code, with a search for lower electronic states, 2 runs (64 to 70 atoms): 21 to 36 s each on 16 vCPUs (AMD EPYC).", "RPBE single point on a slab in our DFT code, with a search for lower electronic states, 2 runs (64 to 70 atoms): 18 to 24 s each on 16 vCPUs (AMD EPYC).", "searches for saddles and their ends with a learned potential, and not DFT (70 atoms): 28 s on one shared H100.", "rev-vdW-DF2 force constants of an adsorbate by finite differences in our DFT code (70 atoms): 316 s on 16 vCPUs (AMD EPYC)."]}